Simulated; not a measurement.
{"formula": "Er2HfS5", "space_group": "Pnma", "property": "point defect", "of": {"defect": "Pr on Er's site"}, "method": {"name": "HSE06 supercell at one k-point, with the atoms held where r²SCAN left them after a search in PBEsol, and corrected for its size, with the 4f electrons of Pr held in the core, as many as Pr³⁺ has", "program": "VASP 6.6.1, with our DFT code for the band gap and the permittivities, and pydefect 0.10.1 for the correction", "known_error": "This sort of defect wasn't checked systematically, but donors' levels deeper than 0.1 eV were 0.3 eV from measured ones on average, and anion vacancies' 0.5 eV; any level at which the 4f shell of Pr gains or loses an electron is missing, and so is any charge that needs one."}, "notes": ["Charges from +2 to −2 were calculated, in a supercell of 64 atoms whose images lie 10.5 Å apart. There, at one mean-value k-point, away from Γ, VASP relaxed 16 defect structures with PBEsol, and then, with r²SCAN, the best at each charge that the defect held. A relaxation stops, often at its first step in the second functional, once it is predicted to gain under 4 meV more in the first or 8 meV in the second, and that gain is counted. One that runs out of steps may have up to 50 meV left. The size correction (after Kumagai and Oba) uses a static permittivity of 16.8 to 19.1 by axis.", "The 4f electrons of Pr are held in the core, so any band edge, level or trapping that they would bring is left out.", "An electron that might trap itself beside it wasn't sought. Only the nearest neighbours are listed, so longer bonds may be left out.", "The remaining notes are on the crystal's structure and ground state.", "Er is calculated as trivalent, with its 4f electrons held in the core, so their moment and levels are left out. Its PAW file is pslibrary's, regenerated with an added f projector that was set by agreement with VASP.", "The gap in r²SCAN is typically 20 to 30% too narrow, by our tests.", "The ground state's values with spin–orbit coupling are our DFT code's without it, plus the changes that VASP finds in r²SCAN, since our DFT code can't add it with our PAW files that hold 4f electrons in the core."], "structure": {"cell": {"a": 11.498, "b": 7.657, "c": 7.207}, "sites": [["Er", "8d", 0.1793, 0.003, 0.0191], ["Hf", "4c", 0.4951, 0.25, 0.0757], ["S", "4c", 0.2078, 0.25, 0.3081], ["S", "4c", 0.3193, 0.25, 0.8299], ["S", "4c", 0.497, 0.25, 0.4485], ["S", "8d", 0.0956, 0.036, 0.6598]], "relaxed_in": "r²SCAN", "starting_structure": "a calculated one from the Materials Project"}, "values": {"host_band_gap_eV": 2.08, "stable_charges": [0], "transition_levels": []}, "ground_state": {"method": "r²SCAN", "program": "our DFT code", "energy_above_hull_meV_per_atom": 25, "magnetic_order_without_4f_moments": "none"}, "notes_on_the_results": {"notes": ["VASP then ran HSE06 on one of the defect's structures and on the perfect cell, with the atoms held. Those are the states that were stable in r²SCAN or might become so, and the hybrid hasn't tested any other charge. The valence-band top is the perfect cell's highest level, moved by r²SCAN's step from its k-point to the true top, and the gap of 2.1 eV is HSE06's by our DFT code. These values leave out spin–orbit coupling, which narrows the ground state's gap by 0.05 eV. The 4f electrons of Er are held in the core, so any band edge, level or trapping that they would bring is left out.", "The defect is neutral at every Fermi level, with no level found in the gap. No positive state was found to be stable in the gap. No negative state was found to be stable in the gap.", "Counting from the valence-band top, the study from r²SCAN's energies, in the same gap, has no level in the gap.", "At a charge of 0, it has 8 S at 2.86 to 2.98 Å, where Er had 8 S at 2.77 to 2.96 Å."]}, "run_times": {"this_property": ["Our DFT code, r²SCAN single point (32 atoms, 18 k-points): 33 s on 4 vCPUs (Intel Xeon).", "Our DFT code, HSE06 single point (32 atoms, 18 k-points): 3.0 min on 32 vCPUs (Intel Xeon).", "Our DFT code, r²SCAN single point with band energies (32 atoms, 32 k-points, bands at 4 k-points): 16 s on 16 vCPUs (AMD EPYC).", "Our DFT code, r²SCAN DFPT Γ-point phonons, permittivity and Born charges with their ground state (32 atoms, 24 k-points, 144-point k-mesh for the field's response in a reduced basis): 31 min on 16 vCPUs (AMD EPYC).", "pydefect, finite-size charge corrections, 14 runs: 2 to 3 s each on 4 vCPUs, summing to 35 s.", "Its runs, timed or not, include those on the perfect crystal, and the semilocal search for the defect's structures."]}}